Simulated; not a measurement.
{"formula": "CdZn(SCN)4", "space_group": "I-4", "property": "elastic stiffness", "method": {"name": "r²SCAN, from the stresses under strains of about 1% with the atoms relaxed, at 0 K", "program": "dft", "known_error": "In our tests of r²SCAN on semiconductors and insulators without moments, the bulk modulus was typically 6% from the measured one (167 crystals), and the shear modulus 4%, mostly too high (57)."}, "notes": ["The constants are the independent ones, in Voigt's notation, with x along a and y in the plane of a and b.", "The first three moduli are a polycrystal's, as Hill's means of Reuss's and Voigt's bounds, and they give the sound speeds and the Debye temperature. The hydrostatic bulk modulus is a single crystal's, in the limit of zero pressure. The minimum conductivity is Cahill's estimate of what vibrations alone would carry in the same solid fully disordered, at high temperature, and isn't the crystal's.", "An elastically stable crystal can still have unstable vibrations.", "The remaining notes are on the crystal's structure and ground state.", "The gap in r²SCAN is typically 20 to 30% too narrow, by our tests."], "caution": "Some of these results are doubtful; see the notes after them.", "values": {"bulk_modulus_GPa": 8.7, "shear_modulus_GPa": 4.4, "young_modulus_GPa": 11.4, "poisson_ratio": 0.28, "elastically_stable": true, "elastic_constants_GPa": {"C11": 29.1, "C12": 6.8, "C13": 7.0, "C33": 5.8, "C44": 5.1, "C66": 2.8, "C16": -0.6}, "density_g_per_cm3": 2.42, "hydrostatic_bulk_modulus_GPa": 5.7, "bulk_modulus_bounds_GPa": [5.7, 11.7], "shear_modulus_bounds_GPa": [3.4, 5.5], "universal_anisotropy_index": 4.1, "bulk_over_shear_modulus": 1.96, "young_moduli_along_x_y_z_GPa": [20.4, 20.4, 3.1], "linear_compressibilities_along_x_y_z_per_TPa": [-10.9, -10.9, 199], "longitudinal_sound_speed_km_per_s": 2.46, "transverse_sound_speed_km_per_s": 1.35, "mean_sound_speed_km_per_s": 1.51, "debye_temperature_K": 165, "minimum_lattice_thermal_conductivity_W_per_m_K": 0.39}, "structure": {"cell": {"a": 11.115, "c": 4.548}, "sites": [["Cd", "2a", 0, 0, 0], ["Zn", "2c", 0, 0.5, 0.25], ["C", "8g", 0.0734, 0.2753, 0.8849], ["N", "8g", 0.0441, 0.3611, 0.0131], ["S", "8g", 0.1178, 0.1571, 0.6993]], "relaxed_in": "r²SCAN", "starting_structure": "a calculated one from the Materials Project"}, "ground_state": {"method": "r²SCAN", "program": "dft", "energy_above_hull_meV_per_atom": 271, "magnetic_order": "none"}, "notes_on_the_results": {"notes": ["The crystal is so anisotropic that its polycrystal's moduli are only a rough guide."]}, "run_times": {"this_property": ["r²SCAN relaxation in a fixed cell for the elastic constants, 5 runs (14 atoms, 81 k-points): from 7 s (1 step) to 34 s (5 steps) on 16 vCPUs, summing to 94 s."]}}